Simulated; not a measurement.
{"formula": "CaBiNiO5", "space_group": "P2_1/c", "property": "effective masses", "method": {"name": "r²SCAN+U without spin–orbit coupling or phonons, as the bare bands' conductivity masses, averaged over each edge's carriers at 300 K", "program": "The DFT code and BoltzTraP2 26.3.1"}, "notes": ["A carrier's mass is the harmonic mean over directions.", "The distance to the next band is the least at one k-point, among the states within 0.1 eV of the edge.", "The moments are held in their order, which a real crystal may have lost at 300 K. Another order, even of nearly the same energy, can halve or double a heavy mass.", "These masses can depend strongly on the U, and with the same U two codes differed by a quarter in one of our tests. Real carriers in such a crystal may hop as small polarons, which are left out.", "Coordinates of k are in the reciprocal axes of the conventional cell.", "The remaining notes are on the crystal's structure and ground state.", "In our tests on oxides, the gap in r²SCAN with a U missed measured ones by 0.5 eV on average, and was about as often too wide as too narrow.", "r²SCAN+U can choose the wrong magnetic order, or give one to a crystal that really has none."], "caution": "Some of these results are doubtful; see the notes after them.", "structure": {"cell": {"a": 5.838, "b": 10.392, "c": 8.296, "beta": 106.45}, "sites": [["Ca", "4e", 0.0258, 0.1005, 0.1802], ["Bi", "4e", 0.4948, 0.1012, 0.8452], ["Ni", "4e", 0.4038, 0.6161, 0.0673], ["O", "4e", 0.2286, 0.7228, 0.5236], ["O", "4e", 0.2424, 0.5243, 0.1885], ["O", "4e", 0.2821, 0.0448, 0.0116], ["O", "4e", 0.3494, 0.5466, 0.851], ["O", "4e", 0.3351, 0.2192, 0.3185]], "relaxed_in": "r²SCAN+U (U = 2.4 eV on Ni)", "starting_structure": "a calculated one from the Materials Project"}, "values": {"electron_mass_mₑ": 3.3, "electron_masses_by_direction_mₑ": {"along [10−1]": 2.1, "along b": 3.7, "at 22° from [101]": 6.6}, "electron_density_of_states_mass_mₑ": 3.6, "effective_density_of_conduction_states_at_300_K_per_cm3": 1.7e+20, "conduction_bottom_at": "zone-boundary point k = (0, 0, 0.5)", "distance_to_the_next_conduction_band_of_its_spin_eV": 0.07, "hole_mass_mₑ": 9.4, "hole_masses_by_direction_mₑ": {"along b": 5.6, "at 6° from c": 8.4, "at 6° from the normal to the bc plane": 44}, "hole_density_of_states_mass_mₑ": 9.8, "effective_density_of_valence_states_at_300_K_per_cm3": 7.7e+20, "valence_top_at": "zone-boundary point k = (0, 0, 0.5)", "distance_to_the_next_valence_band_of_its_spin_eV": 0.2}, "ground_state": {"method": "r²SCAN+U", "program": "dft", "energy_above_hull_meV_per_atom": 156, "magnetic_order": "antiferromagnetic"}, "notes_on_the_results": {"notes": ["HSE06 puts the conduction bottom at Γ, so the electrons' masses may differ from these.", "HSE06 puts the valence top at zone-boundary point k = (0.5, 0, −0.5), so the holes' masses may differ from these.", "The gap of these bands, 1.23 eV, is well under HSE06's, 2.44, but HSE06 can overstate the gaps of such compounds, so either may be the nearer."], "on_the_method": {"known_error": "We have no test on magnets or on bands as narrow as its electrons' and holes', whose masses depend strongly on the functional and the U, and whose real carriers often hop as small polarons."}}, "run_times": {"this_property": ["r²SCAN+U single point with band energies, 6 runs (32 atoms, 90 k-points, spin-polarised): from 45 s (bands at 1 k-point) to 3.8 min (bands at 320 k-points) on 16 vCPUs (AMD EPYC), summing to 15 min.", "BoltzTraP2, band interpolation and Boltzmann transport (32 atoms, 14 bands, 523 irreducible k-points): 9 s on 4 vCPUs (AMD EPYC).", "Together these used 3.9 vCPU-hours."]}}